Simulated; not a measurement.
{"material": "Hf₂Cu on β-Ga₂O₃(100)", "family": "contacts to zinc oxide and gallium oxide", "design": {"semiconductor": "beta-Ga2O3", "face": "(100)", "contact": "Hf2Cu"}, "name": "Hf₂Cu on β-Ga₂O₃(100)", "semiconductor": "beta-Ga2O3", "semiconductor_face": "(100)", "contact": "Hf2Cu", "contact_structure": "relaxed from COD 1524980", "contact_space_group": "I4/mmm", "spin": "none, so any magnetic order is left out", "terminating_element": null, "segregated_element": null, "method": "Periodic cells of alternating semiconductor and contact, each with two interfaces and its own orientation of the contact, which takes the strain. The learned potential PET-MAD chose each cell's endings and arrangement. The DFT code then relaxed all but the semiconductor's middle in r²SCAN (PAW, 480 eV). That build's own runs of the bulk crystals set its energies and levels against tables of the crystals' lattices, energies of formation and HSE06 band edges. Those tables and the comparison with measurements were made beforehand, with older builds of the DFT code. A barrier joins r²SCAN's Fermi level to the bulk's HSE06 band edges through the electrostatic potential in that middle. It and the interface energy are means of the cell's two interfaces. The interface energy is against the bulk semiconductor and the strained contact, whose strain energy is the learned potential's, at the chemical potentials given, which are in the middle of any range that is left free, and against the pure element for any added atoms. That with no reservoir has each cell at the potentials that favour it least, of those that the two crystals allow. A relaxation has settled once its forces are under 0.12 eV/Å and the next step promises under 0.03 eV, or once they are under 0.35 eV/Å and two steps have gained under 0.03 eV.", "check_against_measurements": {"summary": "This method failed its comparison with measurements on such contacts. Against published electron barriers of 28 contacts on ZnO and β-Ga₂O₃, it was 0.57 eV off (root mean square), and 0.28 eV too low on average. The difference between two contacts was 0.75 eV off, which is worse than the 0.25 eV of predicting none, as it makes barriers vary with the metal far more than measured ones do. Compounds and interface energies are unchecked. That comparison came before the search was made to favour stoichiometric faces, and a rerun of most of its cases was still worse than predicting none. The calculated gaps of ZnO and β-Ga₂O₃ are only 2.50 and 4.19 eV, against a measured 3.35 (as quoted in Allen's thesis, University of Canterbury, 2008) and 4.88 (as quoted by Mock et al., Physical Review B 96, 245205, 2017), so hole barriers are probably too low. So these values are this method's, and aren't known to be a real contact's.", "properties": {}}, "notes": ["every interface is clean and at 0 K; the search lets the outer 3 to 4 Å of each crystal mix, which for a reactive metal can take up most or all of the contact, as that may be only 11 Å thick", "the search is short and can miss the lowest arrangement, and the barriers have no image lowering or band bending", "the k-mesh is shifted to leave out the zone's centre, so states at a band's very edge aren't sampled; a negative barrier means that the Fermi level lies in the band, and its size is rough", "in choosing the cells, any more or less O than a stoichiometric face has was priced at whichever end of the semiconductor's range of chemical potentials favours it least"], "caution": "Some of these results are doubtful; see the notes after them.", "electron_barrier_eV": -0.09, "hole_barrier_eV": 4.27, "hse06_band_gap_eV": 4.19, "interface_energy_J_per_m2": null, "interface_energy_with_no_reservoir_J_per_m2": null, "values_are": "means over the cells", "cells_without_a_result": 0, "barrier_standard_error_eV": 0.19, "barrier_standard_error_is": "from the 0.27 eV by which such a contact's cells usually scatter", "chemical_potentials_against_the_elements_eV": {"Ga": -2.61, "O": -1.74, "Hf": -0.12, "Cu": -0.23}, "cells": [{"contact_face": "(101)", "contact_strains_percent": [0.3, -3.8], "area_angstrom2": 70.6, "formula": "Cu16Ga71Hf39O114", "electron_barrier_eV": -0.08, "hole_barrier_eV": 4.27, "interface_energy_J_per_m2": null, "rough_electron_barriers_at_the_semiconductors_upper_and_lower_faces_from_the_field_in_its_middle_eV": [0.05, -0.21], "k_mesh": [4, 2, 1], "largest_force_eV_per_angstrom": 0.06, "relaxation_settled": true, "thickest_mixed_layer_angstrom": 3.7, "contact_atoms": 55, "contact_atoms_over_3.6_angstrom_from_the_semiconductors": 17, "structure_from_the_learned_potential": {"lattice_angstrom": [[6.077, 0.0, 0.0], [0.0, 11.616, 0.0], [-1.509, -2.633, 42.753]], "species": ["Hf", "Hf", "Hf", "Hf", "Ga", "Ga", "Ga", "Cu", "Cu", "Ga", "Cu", "Hf", "Hf", "Cu", "O", "Hf", "O", "Hf", "O", "Hf", "O", "Hf", "Hf", "O", "O", "Hf", "O", "O", "O", "O", "O", "O", "O", "O", "O", "O", "O", "Ga", "Ga", "O", "Ga", "Ga", "Ga", "Ga", "Ga", "Ga", "O", "O", "O", "O", "O", "O", "O", "O", "Ga", "Ga", "Ga", "Ga", "Ga", "Ga", "Ga", "Ga", "O", "O", "O", "O", "O", "O", "O", "O", "O", "O", "O", "O", "O", "O", "O", "O", "Ga", "Ga", "Ga", "Ga", "Ga", "Ga", "Ga", "Ga", "O", "O", "O", "O", "O", "O", "O", "O", "Ga", "Ga", "Ga", "Ga", "Ga", "Ga", "Ga", "Ga", "O", "O", "O", "O", "O", "O", "O", "O", "O", "O", "O", "O", "O", "O", "O", "O", "Ga", "Ga", "Ga", "Ga", "Ga", "Ga", "Ga", "Ga", "O", "O", "O", "O", "O", "O", "O", "O", "Ga", "Ga", "Ga", "Ga", "Ga", "Ga", "Ga", "Ga", "O", "O", "O", "O", "O", "O", "O", "O", "O", "O", "O", "O", "O", "O", "O", "O", "Ga", "Ga", "Ga", "Ga", "Ga", "Ga", "Ga", "Ga", "O", "O", "O", "O", "O", "O", "O", "O", "Ga", "Ga", "Ga", "Ga", "Ga", "Ga", "O", "Ga", "Ga", "O", "O", "O", "O", "O", "O", "O", "O", "O", "Hf", "O", "O", "O", "Hf", "O", "Hf", "Hf", "Ga", "O", "O", "Ga", "Hf", "Hf", "Hf", "Ga", "Cu", "Cu", "Cu", "Cu", "Hf", "Hf", "Hf", "Hf", "Hf", "Hf", "Hf", "Hf", "Cu", "Cu", "Cu", "Cu", "Hf", "Hf", "Hf", "Hf", "Hf", "Hf", "Hf", "Hf", "Cu", "Cu", "Cu", "Cu", "Hf", "Hf", "Hf", "Hf"], "cartesian_positions_angstrom": [[0.55, 4.645, -18.081], [3.598, 4.506, -18.105], [4.998, 10.322, -17.951], [1.906, 10.426, -17.728], [3.42, 8.232, -16.628], [1.82, 2.517, -16.502], [0.612, 8.147, -16.5], [3.931, 1.408, -16.161], [2.163, 6.063, -16.322], [5.543, 3.117, -16.017], [3.765, 10.701, -15.704], [0.21, 0.301, -15.667], [5.191, 6.033, -15.725], [3.409, 3.995, -15.495], [1.777, 10.69, -15.264], [4.716, 8.729, -14.144], [4.163, 6.825, -13.954], [1.45, 3.944, -13.662], [0.206, 5.648, -13.717], [1.821, 7.182, -13.641], [0.06, 0.252, -13.518], [4.482, 1.522, -13.354], [1.659, 10.623, -13.178], [0.365, 8.779, -13.143], [2.947, 8.894, -13.078], [4.433, 4.894, -12.978], [3.176, 0.154, -12.897], [5.836, 3.129, -12.839], [2.499, 5.504, -12.787], [3.135, 3.056, -12.775], [1.553, 7.432, -11.18], [4.599, 7.381, -11.088], [1.528, 10.113, -11.085], [4.576, 1.596, -11.071], [4.623, 9.966, -11.045], [4.53, 4.362, -10.949], [1.469, 1.603, -10.962], [0.02, 8.689, -10.871], [3.129, 8.704, -10.876], [1.424, 4.167, -10.95], [2.931, 2.868, -10.791], [6.066, 2.876, -10.77], [1.52, 5.826, -10.121], [4.571, -0.046, -10.092], [1.524, 0.054, -9.969], [4.56, 5.926, -9.899], [3.079, 0.025, -9.038], [6.054, 0.02, -9.021], [2.983, 5.904, -9.021], [0.055, 5.91, -9.013], [3.056, 8.708, -8.974], [0.038, 8.7, -8.964], [3.026, 2.898, -8.91], [6.034, 2.894, -8.882], [4.584, 8.742, -7.888], [1.547, 8.724, -7.88], [1.495, 2.932, -7.844], [4.527, 2.924, -7.822], [3.051, 11.552, -7.042], [6.08, 11.551, -7.041], [0.007, 5.76, -7.039], [3.02, 5.763, -7.038], [1.533, 10.35, -7.059], [4.546, 4.574, -7.057], [4.567, 10.339, -7.024], [1.514, 4.543, -7.004], [4.561, 7.158, -6.936], [1.52, 1.33, -6.921], [1.527, 7.161, -6.901], [4.549, 1.331, -6.894], [-0.006, 5.961, -5.079], [0.006, 0.148, -5.081], [3.044, 5.961, -5.077], [3.034, 0.148, -5.078], [0.0, 8.578, -4.931], [0.0, 2.77, -4.931], [3.038, 8.578, -4.931], [3.038, 2.77, -4.931], [1.519, 7.369, -4.864], [1.519, 1.561, -4.864], [4.557, 7.369, -4.864], [4.557, 1.561, -4.864], [0.0, 4.38, -4.054], [0.0, 10.188, -4.054], [3.038, 4.38, -4.054], [3.038, 10.188, -4.054], [1.519, 4.423, -3.02], [1.519, 10.231, -3.02], [4.557, 4.423, -3.02], [4.557, 10.231, -3.02], [1.519, 7.234, -2.931], [1.519, 1.426, -2.931], [4.557, 7.234, -2.931], [4.557, 1.426, -2.931], [3.038, 7.276, -1.897], [3.038, 1.469, -1.897], [0.0, 7.276, -1.897], [0.0, 1.469, -1.897], [1.519, 4.288, -1.087], [1.519, 10.096, -1.087], [4.557, 4.288, -1.087], [4.557, 10.096, -1.087], [3.038, 3.079, -1.02], [3.038, 8.886, -1.02], [0.0, 3.079, -1.02], [0.0, 8.886, -1.02], [3.038, 5.69, -0.913], [3.038, 11.498, -0.913], [0.0, 5.69, -0.913], [0.0, 11.498, -0.913], [1.519, 4.504, 0.913], [1.519, 10.312, 0.913], [4.557, 4.504, 0.913], [4.557, 10.312, 0.913], [1.519, 7.116, 1.02], [1.519, 1.308, 1.02], [4.557, 7.116, 1.02], [4.557, 1.308, 1.02], [3.038, 5.907, 1.087], [3.038, 0.099, 1.087], [0.0, 5.907, 1.087], [0.0, 0.099, 1.087], [1.519, 2.918, 1.897], [1.519, 8.726, 1.897], [4.557, 2.918, 1.897], [4.557, 8.726, 1.897], [3.038, 2.961, 2.931], [3.038, 8.769, 2.931], [0.0, 2.961, 2.931], [0.0, 8.769, 2.931], [3.038, 5.772, 3.02], [3.038, 11.58, 3.02], [0.0, 5.772, 3.02], [0.0, 11.58, 3.02], [4.557, 5.814, 4.054], [4.557, 0.006, 4.054], [1.519, 5.814, 4.054], [1.519, 0.006, 4.054], [3.038, 2.826, 4.864], [3.038, 8.634, 4.864], [0.0, 2.826, 4.864], [0.0, 8.634, 4.864], [4.557, 1.616, 4.931], [4.557, 7.424, 4.931], [1.519, 1.616, 4.931], [1.519, 7.424, 4.931], [4.562, 4.234, 5.07], [4.559, 10.043, 5.078], [1.512, 4.232, 5.068], [1.521, 10.044, 5.075], [3.034, 3.034, 6.895], [3.037, 8.867, 6.911], [0.011, 8.857, 6.918], [6.073, 3.046, 6.923], [3.032, 5.658, 6.976], [6.076, 11.47, 7.003], [3.039, 11.469, 7.034], [0.006, 5.635, 7.046], [4.542, 4.449, 7.023], [1.529, 4.439, 7.026], [1.518, 10.265, 7.041], [4.559, 10.262, 7.043], [3.037, 7.268, 7.828], [0.027, 7.266, 7.862], [6.068, 1.456, 7.864], [3.036, 1.468, 7.882], [4.558, 7.266, 8.878], [1.545, 7.258, 8.938], [1.506, 1.491, 8.947], [4.559, 1.48, 8.956], [4.483, 4.298, 8.983], [1.566, 4.308, 9.004], [4.575, 10.205, 9.026], [1.512, 10.197, 9.027], [6.058, 4.221, 9.87], [3.045, 10.278, 10.028], [0.004, 10.159, 10.041], [3.03, 4.448, 10.087], [4.545, 7.386, 10.752], [1.609, 7.476, 10.839], [0.018, 8.535, 10.91], [1.528, 1.518, 10.86], [4.51, 1.514, 10.88], [5.986, 5.772, 10.928], [6.061, 2.708, 10.952], [3.012, 0.263, 10.956], [3.087, 8.678, 10.972], [3.074, 6.022, 11.066], [3.055, 2.88, 11.18], [6.07, 0.031, 11.245], [4.661, 7.156, 12.725], [1.444, 7.074, 12.802], [0.112, 5.5, 12.904], [1.444, 1.572, 12.997], [4.482, 1.491, 12.993], [1.831, 4.487, 13.054], [6.054, 0.277, 13.358], [4.474, 4.461, 13.532], [2.976, 2.789, 13.462], [3.061, 6.166, 13.512], [4.87, 8.853, 13.662], [1.434, 10.786, 14.402], [5.097, 11.54, 15.282], [0.062, 6.925, 15.391], [3.202, 10.649, 15.326], [0.184, 9.794, 15.744], [4.811, 4.478, 15.746], [1.928, 4.682, 15.962], [4.073, 8.094, 15.917], [3.155, 2.428, 16.32], [0.541, 2.674, 16.688], [1.858, 8.136, 16.785], [4.979, 0.537, 17.419], [3.482, 6.248, 17.831], [1.957, 0.458, 17.807], [0.375, 6.206, 17.981], [4.963, 3.665, 18.712], [3.514, 9.549, 18.371], [1.972, 3.689, 18.686], [0.431, 9.557, 18.702], [4.943, 7.58, 19.91], [3.525, 1.578, 19.811], [2.012, 7.575, 19.855], [0.364, 1.561, 19.778], [4.978, 11.099, 20.683], [3.473, 5.353, 20.794], [1.967, 11.086, 20.757], [0.447, 5.334, 20.806], [5.0, 2.885, 21.772], [3.463, 8.725, 21.832], [1.955, 2.852, 21.747], [0.421, 8.729, 21.897], [5.012, 6.599, 22.725], [3.546, 0.659, 22.644], [1.937, 6.621, 22.747], [0.379, 0.66, 22.631], [4.93, 10.329, 24.052], [3.504, 4.477, 23.897], [1.923, 10.317, 23.969], [0.48, 4.559, 23.853]]}, "structure_relaxed_in_r2scan": {"lattice_angstrom": [[6.077, 0.0, 0.0], [0.0, 11.616, 0.0], [-1.614, -2.617, 42.715]], "species": ["Hf", "Hf", "Hf", "Hf", "Ga", "Ga", "Ga", "Cu", "Cu", "Ga", "Cu", "Hf", "Hf", "Cu", "O", "Hf", "O", "Hf", "O", "Hf", "O", "Hf", "Hf", "O", "O", "Hf", "O", "O", "O", "O", "O", "O", "O", "O", "O", "O", "O", "Ga", "Ga", "O", "Ga", "Ga", "Ga", "Ga", "Ga", "Ga", "O", "O", "O", "O", "O", "O", "O", "O", "Ga", "Ga", "Ga", "Ga", "Ga", "Ga", "Ga", "Ga", "O", "O", "O", "O", "O", "O", "O", "O", "O", "O", "O", "O", "O", "O", "O", "O", "Ga", "Ga", "Ga", "Ga", "Ga", "Ga", "Ga", "Ga", "O", "O", "O", "O", "O", "O", "O", "O", "Ga", "Ga", "Ga", "Ga", "Ga", "Ga", "Ga", "Ga", "O", "O", "O", "O", "O", "O", "O", "O", "O", "O", "O", "O", "O", "O", "O", "O", "Ga", "Ga", "Ga", "Ga", "Ga", "Ga", "Ga", "Ga", "O", "O", "O", "O", "O", "O", "O", "O", "Ga", "Ga", "Ga", "Ga", "Ga", "Ga", "Ga", "Ga", "O", "O", "O", "O", "O", "O", "O", "O", "O", "O", "O", "O", "O", "O", "O", "O", "Ga", "Ga", "Ga", "Ga", "Ga", "Ga", "Ga", "Ga", "O", "O", "O", "O", "O", "O", "O", "O", "Ga", "Ga", "Ga", "Ga", "Ga", "Ga", "O", "Ga", "Ga", "O", "O", "O", "O", "O", "O", "O", "O", "O", "Hf", "O", "O", "O", "Hf", "O", "Hf", "Hf", "Ga", "O", "O", "Ga", "Hf", "Hf", "Hf", "Ga", "Cu", "Cu", "Cu", "Cu", "Hf", "Hf", "Hf", "Hf", "Hf", "Hf", "Hf", "Hf", "Cu", "Cu", "Cu", "Cu", "Hf", "Hf", "Hf", "Hf", "Hf", "Hf", "Hf", "Hf", "Cu", "Cu", "Cu", "Cu", "Hf", "Hf", "Hf", "Hf"], "cartesian_positions_angstrom": [[0.553, 4.618, -18.079], [3.625, 4.429, -18.126], [5.039, 10.217, -17.859], [1.918, 10.348, -17.614], [3.394, 8.099, -16.599], [1.904, 2.493, -16.539], [0.645, 8.019, -16.466], [3.976, 1.409, -16.175], [2.16, 5.825, -16.272], [5.62, 3.084, -16.045], [3.829, 10.725, -15.659], [0.216, 0.329, -15.613], [5.162, 5.954, -15.69], [3.498, 3.856, -15.381], [1.808, 10.705, -15.212], [4.719, 8.725, -14.167], [4.142, 6.806, -13.961], [1.434, 3.976, -13.72], [0.172, 5.657, -13.677], [1.804, 7.193, -13.786], [0.062, 0.256, -13.458], [4.46, 1.574, -13.393], [1.679, 10.65, -13.19], [0.349, 8.754, -13.09], [2.966, 8.883, -13.045], [4.401, 4.948, -12.94], [3.149, 0.219, -12.836], [5.846, 3.135, -12.785], [2.455, 5.531, -12.813], [3.084, 3.075, -12.697], [1.559, 7.461, -11.052], [4.6, 7.386, -11.045], [1.529, 10.118, -11.05], [4.575, 1.619, -11.013], [4.619, 9.97, -10.993], [4.516, 4.364, -10.893], [1.455, 1.63, -10.868], [0.032, 8.701, -10.906], [3.119, 8.707, -10.91], [1.422, 4.195, -10.828], [2.923, 2.884, -10.778], [6.059, 2.901, -10.778], [1.518, 5.858, -10.067], [4.564, -0.021, -10.098], [1.516, 0.048, -9.962], [4.558, 5.932, -9.884], [3.074, 0.025, -9.006], [6.045, 0.014, -8.988], [2.996, 5.912, -8.959], [0.037, 5.921, -8.952], [3.064, 8.716, -8.952], [0.035, 8.709, -8.943], [3.023, 2.905, -8.863], [6.02, 2.906, -8.846], [4.586, 8.749, -7.897], [1.549, 8.726, -7.894], [1.484, 2.939, -7.849], [4.522, 2.931, -7.807], [3.05, 11.545, -7.05], [6.078, 11.543, -7.047], [0.002, 5.758, -7.027], [3.019, 5.76, -7.027], [1.532, 10.339, -7.01], [4.542, 4.562, -6.972], [4.565, 10.331, -6.972], [1.509, 4.538, -6.951], [4.561, 7.169, -6.888], [1.514, 1.335, -6.885], [1.527, 7.166, -6.866], [4.546, 1.331, -6.858], [-0.004, 5.97, -5.04], [0.005, 0.155, -5.048], [3.039, 5.97, -5.038], [3.033, 0.155, -5.046], [0.0, 8.578, -4.931], [0.0, 2.77, -4.931], [3.038, 8.578, -4.931], [3.038, 2.77, -4.931], [1.519, 7.369, -4.864], [1.519, 1.561, -4.864], [4.557, 7.369, -4.864], [4.557, 1.561, -4.864], [0.0, 4.38, -4.054], [0.0, 10.188, -4.054], [3.038, 4.38, -4.054], [3.038, 10.188, -4.054], [1.519, 4.423, -3.02], [1.519, 10.231, -3.02], [4.557, 4.423, -3.02], [4.557, 10.231, -3.02], [1.519, 7.234, -2.931], [1.519, 1.426, -2.931], [4.557, 7.234, -2.931], [4.557, 1.426, -2.931], [3.038, 7.276, -1.897], [3.038, 1.469, -1.897], [0.0, 7.276, -1.897], [0.0, 1.469, -1.897], [1.519, 4.288, -1.087], [1.519, 10.096, -1.087], [4.557, 4.288, -1.087], [4.557, 10.096, -1.087], [3.038, 3.079, -1.02], [3.038, 8.886, -1.02], [0.0, 3.079, -1.02], [0.0, 8.886, -1.02], [3.038, 5.69, -0.913], [3.038, 11.498, -0.913], [0.0, 5.69, -0.913], [0.0, 11.498, -0.913], [1.519, 4.504, 0.913], [1.519, 10.312, 0.913], [4.557, 4.504, 0.913], [4.557, 10.312, 0.913], [1.519, 7.116, 1.02], [1.519, 1.308, 1.02], [4.557, 7.116, 1.02], [4.557, 1.308, 1.02], [3.038, 5.907, 1.087], [3.038, 0.099, 1.087], [0.0, 5.907, 1.087], [0.0, 0.099, 1.087], [1.519, 2.918, 1.897], [1.519, 8.726, 1.897], [4.557, 2.918, 1.897], [4.557, 8.726, 1.897], [3.038, 2.961, 2.931], [3.038, 8.769, 2.931], [0.0, 2.961, 2.931], [0.0, 8.769, 2.931], [3.038, 5.772, 3.02], [3.038, 11.58, 3.02], [0.0, 5.772, 3.02], [0.0, 11.58, 3.02], [4.557, 5.814, 4.054], [4.557, 0.006, 4.054], [1.519, 5.814, 4.054], [1.519, 0.006, 4.054], [3.038, 2.826, 4.864], [3.038, 8.634, 4.864], [0.0, 2.826, 4.864], [0.0, 8.634, 4.864], [4.557, 1.616, 4.931], [4.557, 7.424, 4.931], [1.519, 1.616, 4.931], [1.519, 7.424, 4.931], [4.562, 4.223, 5.029], [4.561, 10.039, 5.043], [1.519, 4.222, 5.027], [1.527, 10.039, 5.04], [3.039, 3.028, 6.865], [3.044, 8.875, 6.874], [0.014, 8.872, 6.868], [6.082, 3.039, 6.877], [3.039, 5.66, 6.915], [6.09, 11.494, 6.959], [3.049, 11.484, 6.998], [0.011, 5.648, 6.953], [4.554, 4.45, 7.008], [1.532, 4.442, 7.015], [1.526, 10.279, 7.05], [4.574, 10.28, 7.048], [3.046, 7.262, 7.809], [0.028, 7.267, 7.822], [6.087, 1.461, 7.886], [3.052, 1.468, 7.906], [4.573, 7.282, 8.815], [1.54, 7.277, 8.859], [1.523, 1.498, 8.947], [4.578, 1.489, 8.95], [4.517, 4.292, 8.92], [1.553, 4.312, 8.945], [4.604, 10.236, 8.994], [1.51, 10.226, 9.004], [6.065, 4.24, 9.872], [3.062, 10.284, 10.004], [0.013, 10.172, 10.071], [3.042, 4.421, 10.021], [4.544, 7.347, 10.729], [1.631, 7.441, 10.792], [0.018, 8.513, 10.844], [1.559, 1.529, 10.915], [4.534, 1.525, 10.929], [5.991, 5.793, 10.893], [6.08, 2.722, 10.918], [3.046, 0.265, 10.919], [3.102, 8.669, 10.877], [3.083, 6.028, 10.867], [3.077, 2.896, 11.122], [6.106, 0.043, 11.266], [4.597, 7.119, 12.708], [1.492, 7.072, 12.653], [0.1, 5.518, 12.914], [1.511, 1.576, 12.943], [4.52, 1.537, 12.968], [1.832, 4.507, 13.105], [6.09, 0.324, 13.433], [4.459, 4.552, 13.622], [3.003, 2.825, 13.542], [2.987, 6.21, 13.698], [4.986, 8.721, 13.662], [1.48, 10.83, 14.468], [5.054, 11.441, 15.253], [0.43, 6.861, 15.33], [3.255, 10.378, 15.31], [0.206, 9.735, 15.718], [4.801, 4.487, 15.819], [1.861, 4.704, 16.059], [4.317, 7.785, 15.951], [3.052, 2.472, 16.258], [0.479, 2.651, 16.696], [2.027, 8.177, 16.671], [4.911, 0.542, 17.341], [3.384, 6.219, 17.947], [1.898, 0.446, 17.706], [0.265, 6.258, 17.988], [4.88, 3.679, 18.778], [3.473, 9.554, 18.432], [1.866, 3.691, 18.728], [0.384, 9.554, 18.664], [4.878, 7.577, 19.917], [3.438, 1.5, 19.722], [1.932, 7.61, 19.833], [0.334, 1.499, 19.658], [4.922, 11.086, 20.679], [3.382, 5.332, 20.879], [1.904, 11.078, 20.759], [0.365, 5.319, 20.842], [4.93, 2.825, 21.737], [3.399, 8.71, 21.824], [1.889, 2.8, 21.71], [0.351, 8.715, 21.857], [4.993, 6.628, 22.773], [3.489, 0.573, 22.674], [1.802, 6.672, 22.858], [0.304, 0.56, 22.68], [4.854, 10.257, 24.042], [3.422, 4.447, 23.844], [1.857, 10.2, 23.974], [0.41, 4.473, 23.81]]}}, {"contact_face": "(101)", "contact_strains_percent": [0.3, -3.8], "area_angstrom2": 70.6, "formula": "Cu16Ga72Hf39O112", "electron_barrier_eV": -0.09, "hole_barrier_eV": 4.28, "interface_energy_J_per_m2": null, "rough_electron_barriers_at_the_semiconductors_upper_and_lower_faces_from_the_field_in_its_middle_eV": [-0.4, 0.22], "k_mesh": [4, 2, 1], "largest_force_eV_per_angstrom": 0.095, "relaxation_settled": true, "thickest_mixed_layer_angstrom": 3.8, "contact_atoms": 55, "contact_atoms_over_3.6_angstrom_from_the_semiconductors": 18, "structure_from_the_learned_potential": {"lattice_angstrom": [[6.077, 0.0, 0.0], [0.0, 11.616, 0.0], [0.091, 0.231, 42.193]], "species": ["Hf", "Hf", "Hf", "Hf", "Hf", "Hf", "Hf", "Hf", "Cu", "Cu", "Cu", "Ga", "Cu", "Ga", "Ga", "Ga", "Hf", "O", "O", "Hf", "Hf", "Hf", "O", "O", "Hf", "O", "O", "O", "O", "O", "O", "O", "O", "O", "Ga", "O", "Ga", "O", "O", "Ga", "Ga", "Ga", "Ga", "Ga", "Ga", "O", "O", "O", "O", "O", "O", "O", "O", "Ga", "Ga", "Ga", "Ga", "Ga", "Ga", "Ga", "Ga", "O", "O", "O", "O", "O", "O", "O", "O", "O", "O", "O", "O", "O", "O", "O", "O", "Ga", "Ga", "Ga", "Ga", "Ga", "Ga", "Ga", "Ga", "O", "O", "O", "O", "O", "O", "O", "O", "Ga", "Ga", "Ga", "Ga", "Ga", "Ga", "Ga", "Ga", "O", "O", "O", "O", "O", "O", "O", "O", "O", "O", "O", "O", "O", "O", "O", "O", "Ga", "Ga", "Ga", "Ga", "Ga", "Ga", "Ga", "Ga", "O", "O", "O", "O", "O", "O", "O", "O", "Ga", "Ga", "Ga", "Ga", "Ga", "Ga", "Ga", "Ga", "O", "O", "O", "O", "O", "O", "O", "O", "O", "O", "O", "O", "O", "O", "O", "O", "Ga", "Ga", "Ga", "Ga", "Ga", "Ga", "Ga", "Ga", "O", "O", "O", "O", "O", "O", "O", "O", "Ga", "Ga", "Ga", "Ga", "Ga", "Ga", "Ga", "Ga", "O", "O", "O", "O", "O", "O", "O", "O", "O", "O", "O", "O", "O", "Hf", "O", "Hf", "Hf", "Hf", "O", "Hf", "O", "Hf", "Cu", "Ga", "Ga", "Ga", "Hf", "Hf", "Hf", "Hf", "Ga", "Cu", "Cu", "Cu", "Hf", "Hf", "Hf", "Hf", "Hf", "Hf", "Hf", "Hf", "Cu", "Cu", "Cu", "Cu", "Hf", "Hf", "Hf", "Hf", "Hf", "Hf", "Hf", "Hf", "Cu", "Cu", "Cu", "Cu"], "cartesian_positions_angstrom": [[3.016, 3.777, -18.033], [6.109, 3.913, -17.969], [4.545, 10.027, -17.873], [1.503, 9.934, -17.709], [4.537, 6.272, -16.64], [1.515, 6.704, -16.616], [3.017, 0.375, -16.089], [6.05, 0.306, -16.023], [1.403, 2.487, -15.854], [3.258, 8.793, -16.025], [5.828, 8.784, -16.0], [4.637, 2.787, -15.786], [0.289, 4.596, -15.464], [2.732, 4.47, -15.455], [5.99, 6.929, -14.324], [3.176, 7.04, -14.257], [1.504, 9.771, -14.02], [0.153, 11.5, -13.766], [2.855, 11.498, -13.766], [1.517, 1.506, -13.332], [4.546, 10.243, -13.335], [4.559, 4.322, -13.216], [3.073, 8.81, -13.037], [6.037, 8.85, -13.004], [1.539, 4.758, -12.938], [0.143, 3.025, -12.746], [2.908, 2.999, -12.736], [5.935, 5.804, -12.7], [3.2, 5.82, -12.677], [4.517, 10.267, -11.264], [1.511, 1.449, -11.111], [1.521, 9.995, -11.125], [4.561, 4.213, -10.997], [1.53, 7.377, -10.974], [0.069, 8.621, -10.92], [4.562, 1.618, -10.956], [2.986, 8.638, -10.902], [4.562, 7.563, -10.939], [1.525, 4.223, -10.864], [6.048, 2.836, -10.748], [3.07, 2.829, -10.748], [4.56, 5.898, -10.112], [1.516, 11.49, -10.029], [4.552, 0.044, -10.007], [1.525, 5.863, -9.899], [6.082, 0.019, -9.021], [6.03, 5.857, -9.007], [3.094, 5.858, -9.004], [3.023, 0.028, -9.017], [0.01, 8.776, -8.978], [3.031, 8.777, -8.969], [0.01, 2.872, -8.877], [3.031, 2.872, -8.877], [4.562, 8.731, -7.918], [1.518, 8.744, -7.887], [4.559, 2.926, -7.816], [1.52, 2.922, -7.803], [6.064, 5.763, -7.04], [3.054, 5.763, -7.039], [6.072, 11.538, -7.033], [3.039, 11.537, -7.033], [1.521, 4.566, -7.034], [4.557, 10.334, -7.027], [1.517, 10.342, -7.008], [4.56, 4.535, -6.976], [1.52, 7.156, -6.935], [4.56, 7.164, -6.918], [4.558, 1.325, -6.9], [1.518, 1.327, -6.886], [0.004, 5.963, -5.075], [-0.003, 0.15, -5.07], [3.036, 5.963, -5.075], [3.041, 0.15, -5.07], [0.0, 8.578, -4.931], [0.0, 2.77, -4.931], [3.038, 8.578, -4.931], [3.038, 2.77, -4.931], [1.519, 7.369, -4.864], [1.519, 1.561, -4.864], [4.557, 7.369, -4.864], [4.557, 1.561, -4.864], [0.0, 4.38, -4.054], [0.0, 10.188, -4.054], [3.038, 4.38, -4.054], [3.038, 10.188, -4.054], [1.519, 4.423, -3.02], [1.519, 10.231, -3.02], [4.557, 4.423, -3.02], [4.557, 10.231, -3.02], [1.519, 7.234, -2.931], [1.519, 1.426, -2.931], [4.557, 7.234, -2.931], [4.557, 1.426, -2.931], [3.038, 7.276, -1.897], [3.038, 1.469, -1.897], [0.0, 7.276, -1.897], [0.0, 1.469, -1.897], [1.519, 4.288, -1.087], [1.519, 10.096, -1.087], [4.557, 4.288, -1.087], [4.557, 10.096, -1.087], [3.038, 3.079, -1.02], [3.038, 8.886, -1.02], [0.0, 3.079, -1.02], [0.0, 8.886, -1.02], [3.038, 5.69, -0.913], [3.038, 11.498, -0.913], [0.0, 5.69, -0.913], [0.0, 11.498, -0.913], [1.519, 4.504, 0.913], [1.519, 10.312, 0.913], [4.557, 4.504, 0.913], [4.557, 10.312, 0.913], [1.519, 7.116, 1.02], [1.519, 1.308, 1.02], [4.557, 7.116, 1.02], [4.557, 1.308, 1.02], [3.038, 5.907, 1.087], [3.038, 0.099, 1.087], [0.0, 5.907, 1.087], [0.0, 0.099, 1.087], [1.519, 2.918, 1.897], [1.519, 8.726, 1.897], [4.557, 2.918, 1.897], [4.557, 8.726, 1.897], [3.038, 2.961, 2.931], [3.038, 8.769, 2.931], [0.0, 2.961, 2.931], [0.0, 8.769, 2.931], [3.038, 5.772, 3.02], [3.038, 11.58, 3.02], [0.0, 5.772, 3.02], [0.0, 11.58, 3.02], [4.557, 5.814, 4.054], [4.557, 0.006, 4.054], [1.519, 5.814, 4.054], [1.519, 0.006, 4.054], [3.038, 2.826, 4.864], [3.038, 8.634, 4.864], [0.0, 2.826, 4.864], [0.0, 8.634, 4.864], [4.557, 1.616, 4.931], [4.557, 7.424, 4.931], [1.519, 1.616, 4.931], [1.519, 7.424, 4.931], [4.555, 4.236, 5.08], [4.561, 10.044, 5.082], [1.523, 4.236, 5.08], [1.515, 10.043, 5.081], [6.075, 3.046, 6.903], [3.042, 8.847, 6.906], [3.038, 3.052, 6.922], [6.075, 8.852, 6.937], [3.033, 11.473, 7.004], [6.077, 5.657, 7.01], [3.043, 5.643, 7.046], [6.072, 11.446, 7.052], [1.527, 10.252, 7.036], [4.542, 10.254, 7.038], [1.515, 4.447, 7.042], [4.565, 4.444, 7.044], [-0.004, 1.465, 7.85], [3.025, 1.464, 7.856], [3.047, 7.27, 7.864], [0.005, 7.26, 7.867], [4.555, 1.488, 8.924], [1.503, 1.5, 8.929], [4.557, 7.257, 8.949], [1.532, 7.253, 8.941], [1.568, 10.132, 9.003], [4.505, 10.153, 9.016], [1.491, 4.35, 9.024], [4.596, 4.333, 9.033], [0.002, 10.109, 9.914], [3.04, 4.348, 9.985], [0.009, 4.412, 10.092], [3.033, 10.228, 10.097], [4.5, 1.576, 10.797], [1.529, 1.563, 10.826], [4.602, 7.291, 10.842], [1.492, 7.303, 10.829], [0.006, 8.577, 10.957], [0.019, 0.095, 10.934], [3.016, 2.805, 11.0], [2.986, 0.216, 11.077], [3.034, 8.594, 11.069], [0.005, 2.847, 11.158], [3.061, 5.836, 11.106], [0.02, 5.948, 11.157], [4.69, 1.356, 12.73], [4.454, 7.201, 12.836], [1.683, 7.202, 12.809], [4.304, 10.287, 12.811], [1.344, 1.341, 12.918], [-0.024, 11.22, 12.983], [1.698, 10.256, 13.065], [3.073, 8.747, 13.338], [3.062, 5.592, 13.336], [3.057, 0.278, 13.493], [4.807, 4.52, 13.5], [5.996, 2.804, 13.572], [1.379, 4.416, 13.563], [6.136, 6.19, 13.677], [5.454, 0.44, 15.43], [1.959, 7.388, 15.666], [3.669, 2.088, 15.613], [4.586, 7.508, 15.69], [1.654, 4.316, 15.945], [4.638, 4.57, 15.973], [6.392, 9.69, 16.19], [3.355, 9.988, 16.356], [1.62, 0.726, 16.439], [0.231, 6.448, 17.146], [3.145, 6.313, 17.506], [4.496, 0.515, 17.58], [6.104, 2.63, 17.957], [3.053, 2.661, 18.262], [4.722, 8.406, 18.459], [1.679, 8.402, 18.488], [6.194, 10.902, 19.166], [1.56, 5.049, 19.204], [3.088, 10.918, 19.399], [4.668, 5.049, 19.237], [6.162, 7.153, 20.407], [1.464, 1.468, 20.148], [3.156, 7.096, 20.344], [4.72, 1.44, 20.078], [6.153, 3.426, 21.362], [1.594, 9.315, 21.519], [3.116, 3.458, 21.295], [4.633, 9.328, 21.438], [6.148, 0.269, 22.257], [1.619, 5.992, 22.337], [3.096, 0.34, 22.37], [4.643, 5.923, 22.34], [6.046, 7.961, 23.608], [1.457, 1.724, 24.032], [3.233, 7.981, 23.602], [4.759, 1.765, 24.052]]}, "structure_relaxed_in_r2scan": {"lattice_angstrom": [[6.077, 0.0, 0.0], [0.0, 11.616, 0.0], [0.717, 0.353, 42.0]], "species": ["Hf", "Hf", "Hf", "Hf", "Hf", "Hf", "Hf", "Hf", "Cu", "Cu", "Cu", "Ga", "Cu", "Ga", "Ga", "Ga", "Hf", "O", "O", "Hf", "Hf", "Hf", "O", "O", "Hf", "O", "O", "O", "O", "O", "O", "O", "O", "O", "Ga", "O", "Ga", "O", "O", "Ga", "Ga", "Ga", "Ga", "Ga", "Ga", "O", "O", "O", "O", "O", "O", "O", "O", "Ga", "Ga", "Ga", "Ga", "Ga", "Ga", "Ga", "Ga", "O", "O", "O", "O", "O", "O", "O", "O", "O", "O", "O", "O", "O", "O", "O", "O", "Ga", "Ga", "Ga", "Ga", "Ga", "Ga", "Ga", "Ga", "O", "O", "O", "O", "O", "O", "O", "O", "Ga", "Ga", "Ga", "Ga", "Ga", "Ga", "Ga", "Ga", "O", "O", "O", "O", "O", "O", "O", "O", "O", "O", "O", "O", "O", "O", "O", "O", "Ga", "Ga", "Ga", "Ga", "Ga", "Ga", "Ga", "Ga", "O", "O", "O", "O", "O", "O", "O", "O", "Ga", "Ga", "Ga", "Ga", "Ga", "Ga", "Ga", "Ga", "O", "O", "O", "O", "O", "O", "O", "O", "O", "O", "O", "O", "O", "O", "O", "O", "Ga", "Ga", "Ga", "Ga", "Ga", "Ga", "Ga", "Ga", "O", "O", "O", "O", "O", "O", "O", "O", "Ga", "Ga", "Ga", "Ga", "Ga", "Ga", "Ga", "Ga", "O", "O", "O", "O", "O", "O", "O", "O", "O", "O", "O", "O", "O", "Hf", "O", "Hf", "Hf", "Hf", "O", "Hf", "O", "Hf", "Cu", "Ga", "Ga", "Ga", "Hf", "Hf", "Hf", "Hf", "Ga", "Cu", "Cu", "Cu", "Hf", "Hf", "Hf", "Hf", "Hf", "Hf", "Hf", "Hf", "Cu", "Cu", "Cu", "Cu", "Hf", "Hf", "Hf", "Hf", "Hf", "Hf", "Hf", "Hf", "Cu", "Cu", "Cu", "Cu"], "cartesian_positions_angstrom": [[3.031, 3.882, -17.879], [6.119, 3.979, -17.855], [4.537, 9.989, -17.641], [1.506, 9.87, -17.512], [4.562, 6.263, -16.412], [1.525, 6.648, -16.493], [3.022, 0.406, -16.036], [6.065, 0.344, -16.013], [1.413, 2.515, -15.808], [3.259, 8.723, -15.836], [5.832, 8.718, -15.826], [4.672, 2.775, -15.723], [0.287, 4.576, -15.29], [2.761, 4.433, -15.274], [6.0, 6.932, -14.117], [3.15, 7.013, -14.074], [1.509, 9.854, -13.983], [0.159, 11.526, -13.681], [2.864, 11.529, -13.689], [1.506, 1.528, -13.344], [4.551, 10.232, -13.58], [4.552, 4.352, -13.114], [3.054, 8.812, -12.986], [6.057, 8.823, -12.985], [1.541, 4.752, -12.825], [0.132, 3.02, -12.658], [2.904, 2.998, -12.637], [5.943, 5.8, -12.487], [3.193, 5.81, -12.461], [4.55, 10.194, -11.249], [1.509, 1.482, -11.016], [1.521, 10.051, -11.096], [4.558, 4.178, -10.88], [1.522, 7.462, -10.893], [0.03, 8.703, -10.954], [4.56, 1.606, -10.851], [3.013, 8.708, -10.94], [4.559, 7.588, -10.856], [1.524, 4.22, -10.751], [6.051, 2.821, -10.698], [3.064, 2.81, -10.692], [4.557, 5.908, -10.117], [1.516, 11.519, -9.996], [4.556, -0.026, -10.027], [1.519, 5.919, -9.896], [6.072, 0.009, -8.975], [6.026, 5.872, -8.97], [3.089, 5.873, -8.969], [3.038, 0.013, -8.977], [0.006, 8.8, -8.94], [3.035, 8.801, -8.936], [0.01, 2.871, -8.807], [3.029, 2.868, -8.805], [4.56, 8.74, -7.914], [1.519, 8.758, -7.896], [4.558, 2.931, -7.788], [1.519, 2.936, -7.768], [6.062, 5.769, -7.044], [3.053, 5.769, -7.043], [6.071, 11.527, -7.029], [3.042, 11.527, -7.03], [1.519, 4.569, -6.957], [4.557, 10.324, -6.954], [1.519, 10.338, -6.946], [4.558, 4.539, -6.92], [1.519, 7.169, -6.896], [4.558, 7.169, -6.878], [4.557, 1.324, -6.853], [1.519, 1.325, -6.847], [0.002, 5.973, -5.036], [-0.002, 0.16, -5.027], [3.037, 5.974, -5.036], [3.04, 0.16, -5.028], [0.0, 8.578, -4.931], [0.0, 2.77, -4.931], [3.038, 8.578, -4.931], [3.038, 2.77, -4.931], [1.519, 7.369, -4.864], [1.519, 1.561, -4.864], [4.557, 7.369, -4.864], [4.557, 1.561, -4.864], [0.0, 4.38, -4.054], [0.0, 10.188, -4.054], [3.038, 4.38, -4.054], [3.038, 10.188, -4.054], [1.519, 4.423, -3.02], [1.519, 10.231, -3.02], [4.557, 4.423, -3.02], [4.557, 10.231, -3.02], [1.519, 7.234, -2.931], [1.519, 1.426, -2.931], [4.557, 7.234, -2.931], [4.557, 1.426, -2.931], [3.038, 7.276, -1.897], [3.038, 1.469, -1.897], [0.0, 7.276, -1.897], [0.0, 1.469, -1.897], [1.519, 4.288, -1.087], [1.519, 10.096, -1.087], [4.557, 4.288, -1.087], [4.557, 10.096, -1.087], [3.038, 3.079, -1.02], [3.038, 8.886, -1.02], [0.0, 3.079, -1.02], [0.0, 8.886, -1.02], [3.038, 5.69, -0.913], [3.038, 11.498, -0.913], [0.0, 5.69, -0.913], [0.0, 11.498, -0.913], [1.519, 4.504, 0.913], [1.519, 10.312, 0.913], [4.557, 4.504, 0.913], [4.557, 10.312, 0.913], [1.519, 7.116, 1.02], [1.519, 1.308, 1.02], [4.557, 7.116, 1.02], [4.557, 1.308, 1.02], [3.038, 5.907, 1.087], [3.038, 0.099, 1.087], [0.0, 5.907, 1.087], [0.0, 0.099, 1.087], [1.519, 2.918, 1.897], [1.519, 8.726, 1.897], [4.557, 2.918, 1.897], [4.557, 8.726, 1.897], [3.038, 2.961, 2.931], [3.038, 8.769, 2.931], [0.0, 2.961, 2.931], [0.0, 8.769, 2.931], [3.038, 5.772, 3.02], [3.038, 11.58, 3.02], [0.0, 5.772, 3.02], [0.0, 11.58, 3.02], [4.557, 5.814, 4.054], [4.557, 0.006, 4.054], [1.519, 5.814, 4.054], [1.519, 0.006, 4.054], [3.038, 2.826, 4.864], [3.038, 8.634, 4.864], [0.0, 2.826, 4.864], [0.0, 8.634, 4.864], [4.557, 1.616, 4.931], [4.557, 7.424, 4.931], [1.519, 1.616, 4.931], [1.519, 7.424, 4.931], [4.556, 4.226, 5.043], [4.554, 10.035, 5.044], [1.519, 4.227, 5.045], [1.514, 10.036, 5.046], [6.069, 3.041, 6.871], [3.036, 8.85, 6.87], [3.031, 3.04, 6.888], [6.074, 8.849, 6.885], [3.021, 11.477, 6.966], [6.08, 5.668, 6.96], [3.044, 5.651, 6.959], [6.057, 11.462, 6.96], [1.508, 10.263, 7.038], [4.538, 10.261, 7.035], [1.516, 4.452, 7.038], [4.566, 4.45, 7.034], [-0.04, 1.451, 7.84], [3.017, 1.457, 7.874], [3.062, 7.258, 7.833], [0.005, 7.264, 7.864], [4.543, 1.454, 8.917], [1.471, 1.455, 8.892], [4.556, 7.26, 8.909], [1.55, 7.259, 8.884], [1.515, 10.156, 8.974], [4.52, 10.145, 8.966], [1.5, 4.349, 8.974], [4.582, 4.338, 8.964], [-0.024, 10.139, 9.985], [3.045, 4.326, 9.976], [-0.002, 4.384, 10.039], [3.021, 10.204, 10.031], [4.483, 1.48, 10.867], [1.509, 1.478, 10.799], [4.603, 7.29, 10.851], [1.512, 7.286, 10.784], [0.015, 8.541, 10.871], [-0.083, 0.049, 11.039], [3.003, 2.738, 10.876], [2.983, 0.13, 11.047], [3.045, 8.643, 11.053], [-0.033, 2.831, 11.067], [3.102, 5.854, 11.022], [0.031, 5.932, 11.058], [4.579, 1.442, 12.819], [4.497, 7.248, 12.802], [1.7, 7.196, 12.684], [4.15, 10.399, 13.473], [1.324, 1.4, 12.705], [-0.189, 11.449, 13.374], [1.465, 10.274, 13.441], [2.933, 8.741, 13.412], [3.181, 5.658, 13.365], [2.824, 0.418, 13.702], [4.907, 4.572, 13.48], [6.151, 2.914, 13.436], [1.528, 4.454, 13.43], [6.237, 6.21, 13.614], [6.766, 1.411, 15.554], [2.22, 7.28, 15.617], [4.308, 1.7, 15.667], [5.015, 7.527, 15.682], [1.93, 4.261, 15.848], [4.934, 4.46, 15.895], [7.133, 9.999, 15.822], [4.132, 10.202, 15.91], [2.278, 0.525, 17.143], [0.666, 6.339, 17.297], [3.677, 6.324, 17.445], [5.369, 0.391, 17.474], [6.635, 2.753, 18.013], [3.655, 2.772, 18.174], [5.351, 8.563, 18.299], [2.336, 8.558, 18.218], [6.85, 10.916, 19.332], [2.155, 5.085, 19.232], [3.779, 10.979, 19.355], [5.23, 5.13, 19.244], [6.881, 7.327, 20.102], [2.11, 1.546, 20.016], [3.698, 7.264, 20.095], [5.333, 1.484, 20.021], [6.767, 3.469, 21.339], [2.246, 9.329, 21.477], [3.734, 3.462, 21.311], [5.274, 9.332, 21.435], [6.78, 0.278, 22.266], [2.25, 6.067, 22.197], [3.729, 0.299, 22.303], [5.29, 6.052, 22.195], [6.669, 8.044, 23.609], [2.162, 1.956, 23.84], [3.875, 8.064, 23.603], [5.331, 1.967, 23.868]]}}], "notes_on_the_results": {"why_null": "Values of interface_energy_J_per_m2 and interface_energy_with_no_reservoir_J_per_m2 that aren't known to be sound are left out.", "notes": ["in cells 1 and 2 one or more of the contact's atoms have at least four O neighbours, as in their oxide, which the mixed layer's thickness can miss; the barrier is that of this reacted interface", "in cell 1 the two interfaces together hold much more O than the semiconductor's formula gives, as the search could add and remove atoms; a real contact with less O to draw on could have another barrier", "at electron barriers under 0.31 eV the Fermi level is inside r²SCAN's own conduction band, whose electrons may hold the barrier up", "in all of its cells the two crystals have mixed, so the interface isn't abrupt: the barrier there is that of the mixed layer found, and not of the contact's own crystal and face, and the interface energy includes the heat of that reaction, as far as this thin cell and short search let it go", "the search could add or remove atoms at the chemical potentials given, as if from a reservoir", "the valence edge is the highest level on the k-mesh, without spin–orbit coupling, so the gap and the hole barrier may be a little over this method's converged values"]}, "run_times": ["structure search with the learned potential PET-MAD, 3 runs (239 to 243 atoms): 696 to 812 s each on 16 vCPUs (AMD EPYC, Intel Xeon).", "r²SCAN relaxation, 2 runs (239 to 240 atoms): 676 to 2,414 s each on 16 vCPUs (AMD EPYC).", "r²SCAN single point (240 atoms): 2,993 s on 16 vCPUs (AMD EPYC).", "r²SCAN relaxation of a contact's cell (239 atoms): 275 s on 32 vCPUs (AMD EPYC).", "r²SCAN single point of a contact's cell (239 atoms): 106 s on 32 vCPUs (AMD EPYC).", "r²SCAN single point of the bulk semiconductor in the DFT code (10 atoms): 6 s on 16 vCPUs (AMD EPYC).", "r²SCAN single points of the bulk references in the DFT code, 6 runs (1 to 10 atoms): 5 to 20 s each on 8 vCPUs (AMD EPYC, Intel Xeon)."]}